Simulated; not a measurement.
{"formula": "Sc4AgZn3", "space_group": "R-3m", "property": "relaxed structure and formation energy", "method": {"name": "r²SCAN", "program": "dft", "known_error": "On alloys and other crystals with few anions or none in our tests, it missed measured formation enthalpies by 0.05 eV per atom and volumes by 1.5% on average. Its competing phases and elements may have used one too. Put on one zero, their energies agreed within 0.13 meV per atom in nine of ten, but about one magnetic run in fifty ended in another state."}, "notes": ["A learned potential took the relaxation's first steps, and DFT finished it. No distortion of lower symmetry was looked for, except any that an order of spins or orbitals brings, so the crystal may be unstable against one.", "The hull is built from a list of measured and predicted phases of these elements, in the same method. Most of those were relaxed by a learned potential and then loosely by DFT, which in a few left the potential's cell as it was.", "In our tests the cohesive energies of 22 transition metals missed by 0.4 eV per atom on average, and a compound carries its elements' errors in proportion.", "The states at the Fermi level are averaged over about 0.1 eV.", "A label such as Sc1 counts that element's sites, in the structure's order.", "Our list of phases has no other structure of this formula, so none was compared."], "structure": {"cell": {"a": 4.742, "c": 23.238}, "sites": [["Sc", "6c", 0, 0, 0.1268], ["Sc", "6c", 0, 0, 0.3767], ["Ag", "3a", 0, 0, 0], ["Zn", "3b", 0, 0, 0.5], ["Zn", "6c", 0, 0, 0.2498]], "relaxed_in": "r²SCAN", "before_relaxation": {"source": "a calculated one from the Alexandria database", "space_group": "R-3m", "cell": {"a": 4.767, "c": 23.381}, "sites": [["Sc", "6c", 0, 0, 0.127], ["Sc", "6c", 0, 0, 0.3769], ["Ag", "3a", 0, 0, 0], ["Zn", "3b", 0, 0, 0.5], ["Zn", "6c", 0, 0, 0.2497]]}}, "values": {"formation_energy_eV_per_atom": -0.369, "energy_above_hull_meV_per_atom": 5, "cohesive_energy_eV_per_atom": 3.29, "band_gap_eV": 0.0, "states_at_fermi_level_per_eV_per_atom": 0.71, "unenhanced_sommerfeld_coefficient_mJ_per_K2_per_mol_of_atoms": 1.68, "density_g_per_cm3": 5.33, "volume_Å3_per_atom": 18.86, "magnetic_order": "none", "dimensions_of_bonding": 3, "is_polar": false, "nearest_neighbours_Å": {"Sc–Zn": 2.86, "Sc–Ag": 2.92}, "neighbours": {"Sc1": "7 Zn (1 at 2.86, 3 at 2.89 and 3 at 2.92 Å), 1 Ag at 2.95 Å and 6 Sc (3 at 3.31 and 3 at 3.35 Å)", "Sc2": "5 Zn (1 at 2.86, 3 at 2.89 and 1 at 2.95 Å), 3 Ag at 2.92 Å and 6 Sc (3 at 3.35 and 3 at 3.40 Å)", "Ag": "8 Sc (6 at 2.92 and 2 at 2.95 Å) and 6 Zn at 3.36 Å", "Zn1": "8 Sc (2 at 2.86 and 6 at 2.89 Å) [cube]", "Zn2": "8 Sc at 2.86 to 2.95 Å, 3 Zn at 3.35 Å and 3 Ag at 3.36 Å"}, "lowest_mixture_of_other_formulas": [{"formula": "Sc5AgZn4", "space_group": "P4/mmm", "share_of_atoms": 0.625, "formation_energy_eV_per_atom": -0.38, "structure_is_from": "Alexandria"}, {"formula": "Sc3AgZn2", "space_group": "P4/mmm", "share_of_atoms": 0.375, "formation_energy_eV_per_atom": -0.363, "structure_is_from": "Alexandria"}], "energy_above_that_mixture_meV_per_atom": 5}, "notes_on_the_results": {"notes": ["The formation energy is relative to hcp Sc (ferromagnetic in r²SCAN, unlike the real metal; the moments lower it by about 40 meV per atom), fcc Ag and hcp Zn.", "The relaxed crystal is itself among the listed phases, one from Alexandria.", "No lower state came from starting with parallel or opposed spins."]}, "run_times": {"relaxation_and_ground_state": ["The learned potential PET-MAD, first guess at the structure, which DFT may not use (8 atoms): 8 s on 4 vCPUs (Intel Xeon).", "r²SCAN single point, 9 runs (8 atoms): from 9 s (256 k-points, light settings) to 24 s (784 k-points) on 4 vCPUs (AMD EPYC), summing to 2.4 min.", "r²SCAN single point, 2 runs (16 atoms, 128 k-points, spin-polarised, light settings): 10 to 13 s each on 16 vCPUs (AMD EPYC).", "r²SCAN relaxation (8 atoms, 256 k-points, 5 steps): 22 s on 4 vCPUs (AMD EPYC).", "r²SCAN single point with band energies (8 atoms, 338 k-points, bands at 154 k-points): 10 s on 16 vCPUs (AMD EPYC).", "Together these used 20 vCPU-minutes."]}}